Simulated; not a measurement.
{"series": "Wet etching of GeH(GeH₃)₂–H, with 3 further water molecules", "what_changes": "the etchant", "about": "These values are gathered from the members' own records, and the series may have further members that aren't given here. A pair of members is compared in the methods that have both. The methods disagree on it if two put it in opposite orders, each by more than any stated margin, and it's otherwise too close to tell if one is within that margin. Signs are counted likewise. A percentage is null where the mean size is within the margin. Agreement between methods doesn't show that they're right.", "quantities": [{"quantity": "the free-energy barrier at 25 °C, in kJ/mol, as the largest rise from the separate reactants, their complex or an intermediate", "methods_and_checks": ["Each cluster is a free molecule, whose name gives the bond that breaks after a dash, or as atoms 1 and 2 of its SMILES, and one step's rate isn't a film's etch rate. The functionals' values are def2-TZVPD single points by PySCF 2.15.1, in SMD water unless another continuum is named, on B3LYP-D4's structures, which a learned potential proposed, and with B3LYP-D4's vibrations. Any CCSD(T) is Psi4 1.11's DLPNO, with MP2's correction to the basis limit and ωB97M-V's solvation. The separate reactants are the cluster alone, and the etchant with its waters, each at 1 mol/L but for water, which is pure. Every method's barrier is along the path whose top is the lowest found by ωB97M-V, though it may start from a minimum beside that path, and every method's highest free energy is on that same path, which needn't be the lowest by the other methods. These calculations missed their check against measurements. ωB97M-V's barriers are 13 kJ/mol (17%) off on average for molecules in water, and order 49 of 53 clearly different pairs rightly, but its differences are about as far off as the measured ones are large. Against films' etch rates it's 27 kJ/mol (30%) off for Si, Ge and their compounds, and 44 (54%) too low for metals' oxides. It orders only 24 of 35 clear pairs of films rightly, and wrongly makes nitride faster than silica in dilute HF, and Ge slower than Si in H₂O₂.", {"for": ["OH⁻", "H₃O⁺ (hydrolysis)", "water, helped by HF", "water, helped by F⁻", "water, helped by H₃PO₄", "water, helped by NH₃", "water, helped by ethylenediamine", "OH⁻ with N(CH₃)₄⁺"], "about": "Water's own path also runs in such a bath, so a barrier above water's doesn't mean that this etchant slows the step."}, {"for": ["two HF", "HF with H₃O⁺", "F⁻ with NH₄⁺", "HF₂⁻ with NH₄⁺", "HF with HCl", "HF with acetic acid", "HCl", "OH⁻ with N(CH₃)₄⁺", "H₂O₂ with H₃O⁺, as an oxidant", "H₂O₂ with HF, as an oxidant", "H₂O₂ with F⁻, as an oxidant", "H₂O₂ with NH₃, as an oxidant", "H₂O₂ with HCl, as an oxidant", "peracetic acid with HF, as an oxidant", "H₂SO₅, as an oxidant"], "about": "The etchant's parts start together, and the cost of bringing them together from a dilute bath is left out."}, {"for": ["H₂O₂, as an oxidant", "HO₂⁻, as an oxidant", "peracetic acid, as an oxidant", "H₂O₂ with H₃O⁺, as an oxidant", "H₂O₂ with HF, as an oxidant", "H₂O₂ with F⁻, as an oxidant", "H₂O₂ with NH₃, as an oxidant", "H₂O₂ with HCl, as an oxidant", "peracetic acid with HF, as an oxidant", "H₂SO₅, as an oxidant"], "about": "In our oxidations by peroxides, ωB97M-V is on average 14 kJ/mol (about 12% of the barrier) above CCSD(T) at 100 highest saddles whose O–O is over 1.7 Å, by up to 49, but on average level with it at 292 shorter ones. So a barrier with a long O–O is probably too high, and its choice between two mechanisms with unlike O–O lengths is unreliable."}, {"for": ["H₂O₂, as an oxidant", "HO₂⁻, as an oxidant", "peracetic acid, as an oxidant", "H₂O₂ with H₃O⁺, as an oxidant", "H₂O₂ with HF, as an oxidant", "H₂O₂ with F⁻, as an oxidant", "H₂O₂ with NH₃, as an oxidant", "H₂O₂ with HCl, as an oxidant", "peracetic acid with HF, as an oxidant", "H₂SO₅, as an oxidant", "HOCl, as an oxidant", "ClO⁻, as an oxidant", "Cl₂, as an oxidant", "Br₂, as an oxidant"], "about": "The products' complex is the lowest oxidised form that was found, which may lie further steps beyond the last saddle."}, {"for": ["HOCl, as an oxidant", "ClO⁻, as an oxidant"], "about": "The search sought only the transfer of the oxidant's O, and not of its Cl, which may be much faster."}], "members": [{"member": "water", "note": "Direct.", "ωB97M-V": 189.2, "PBE0-D3(BJ)": 177.6, "r²SCAN-D4": 167.4, "LC-ωPBE-D3(BJ)": 189.4, "CCSD(T)": 211.9, "ωB97M-V in C-PCM": 199.9}, {"member": "OH⁻", "note": "Direct. Its record lists a doubt.", "ωB97M-V": 121.4, "PBE0-D3(BJ)": 125.1, "r²SCAN-D4": 124.5, "LC-ωPBE-D3(BJ)": 126.7, "CCSD(T)": 135.6, "ωB97M-V in C-PCM": 134.0}, {"member": "H₃O⁺ (hydrolysis)", "note": "Direct.", "ωB97M-V": 140.5, "PBE0-D3(BJ)": 136.7, "r²SCAN-D4": 129.7, "LC-ωPBE-D3(BJ)": 145.7, "ωB97M-V in C-PCM": 148.2}, {"member": "HF", "note": "Direct.", "ωB97M-V": 145.4, "PBE0-D3(BJ)": 141.1, "r²SCAN-D4": 128.6, "LC-ωPBE-D3(BJ)": 147.9, "CCSD(T)": 168.3, "ωB97M-V in C-PCM": 154.7}, {"member": "F⁻", "note": "Direct.", "ωB97M-V": 175.8, "PBE0-D3(BJ)": 166.8, "r²SCAN-D4": 156.0, "LC-ωPBE-D3(BJ)": 180.6, "CCSD(T)": 192.9, "ωB97M-V in C-PCM": 174.4}, {"member": "HF₂⁻", "note": "Direct.", "ωB97M-V": 143.2, "PBE0-D3(BJ)": 141.5, "r²SCAN-D4": 127.6, "LC-ωPBE-D3(BJ)": 150.6, "CCSD(T)": 166.6, "ωB97M-V in C-PCM": 144.4}, {"member": "two HF", "note": "Direct. Its zero leaves out the coming together of HF and HF from a dilute bath, whose free energy is +4 kJ/mol by ωB97M-V at 1 mol/L, from three waters round each.", "ωB97M-V": 139.1, "PBE0-D3(BJ)": 137.7, "r²SCAN-D4": 125.3, "LC-ωPBE-D3(BJ)": 143.2, "ωB97M-V in C-PCM": 153.7}, {"member": "H₂F₃⁻", "note": "Direct.", "ωB97M-V": 134.6, "PBE0-D3(BJ)": 135.9, "r²SCAN-D4": 122.4, "LC-ωPBE-D3(BJ)": 141.5, "ωB97M-V in C-PCM": 142.8}, {"member": "HF with H₃O⁺", "note": "Direct. Its zero leaves out the coming together of HF and H₃O⁺ from a dilute bath, whose free energy is +21 kJ/mol by ωB97M-V at 1 mol/L, from three waters round each.", "ωB97M-V": 131.8, "PBE0-D3(BJ)": 130.1, "r²SCAN-D4": 121.1, "LC-ωPBE-D3(BJ)": 135.3, "ωB97M-V in C-PCM": 148.6}, {"member": "F⁻ with NH₄⁺", "note": "Direct. Its zero leaves out the coming together of F⁻ and NH₄⁺ from a dilute bath, whose free energy is −6 kJ/mol by ωB97M-V at 1 mol/L, from three waters round each.", "ωB97M-V": 161.1, "PBE0-D3(BJ)": 151.0, "r²SCAN-D4": 146.1, "LC-ωPBE-D3(BJ)": 165.2, "ωB97M-V in C-PCM": 169.0}, {"member": "HF₂⁻ with NH₄⁺", "note": "Direct. Its zero leaves out the coming together of HF₂⁻ and NH₄⁺ from a dilute bath, whose free energy is +11 kJ/mol by ωB97M-V at 1 mol/L, from three waters round each.", "ωB97M-V": 131.5, "PBE0-D3(BJ)": 130.8, "r²SCAN-D4": 120.2, "LC-ωPBE-D3(BJ)": 134.2, "ωB97M-V in C-PCM": 146.0}, {"member": "HF with HCl", "note": "Direct. Its zero leaves out the coming together of Cl⁻, H₃O⁺ and HF from a dilute bath, whose free energy is +45 kJ/mol by ωB97M-V at 1 mol/L, from three waters round each.", "ωB97M-V": 120.6, "PBE0-D3(BJ)": 118.0, "r²SCAN-D4": 108.5, "LC-ωPBE-D3(BJ)": 126.5, "ωB97M-V in C-PCM": 131.1}, {"member": "HF with acetic acid", "note": "Direct. Its zero leaves out the coming together of C₂H₄O₂ and HF from a dilute bath, whose free energy is +5 kJ/mol by ωB97M-V at 1 mol/L, from three waters round each.", "ωB97M-V": 134.9, "PBE0-D3(BJ)": 130.2, "r²SCAN-D4": 118.6, "LC-ωPBE-D3(BJ)": 136.1, "ωB97M-V in C-PCM": 146.0}, {"member": "water, helped by HF", "note": "Direct.", "ωB97M-V": 152.4, "PBE0-D3(BJ)": 151.9, "r²SCAN-D4": 142.3, "LC-ωPBE-D3(BJ)": 155.6, "ωB97M-V in C-PCM": 166.9}, {"member": "water, helped by F⁻", "note": "Direct.", "ωB97M-V": 178.2, "PBE0-D3(BJ)": 167.6, "r²SCAN-D4": 160.0, "LC-ωPBE-D3(BJ)": 181.4, "ωB97M-V in C-PCM": 169.5}, {"member": "H₃PO₄", "note": "Direct.", "ωB97M-V": 150.6, "PBE0-D3(BJ)": 144.2, "r²SCAN-D4": 137.1, "LC-ωPBE-D3(BJ)": 150.5, "ωB97M-V in C-PCM": 161.2}, {"member": "water, helped by H₃PO₄", "note": "Direct. Its record lists a doubt.", "ωB97M-V": 157.6, "PBE0-D3(BJ)": 151.3, "r²SCAN-D4": 143.2, "LC-ωPBE-D3(BJ)": 157.9, "ωB97M-V in C-PCM": 174.5}, {"member": "HCl", "note": "Direct. Its zero leaves out the coming together of Cl⁻ and H₃O⁺ from a dilute bath, whose free energy is +22 kJ/mol by ωB97M-V at 1 mol/L, from three waters round each.", "ωB97M-V": 115.9, "PBE0-D3(BJ)": 112.7, "r²SCAN-D4": 108.2, "LC-ωPBE-D3(BJ)": 119.8, "ωB97M-V in C-PCM": 121.3}, {"member": "NH₃", "note": "Direct.", "ωB97M-V": 174.2, "PBE0-D3(BJ)": 173.1, "r²SCAN-D4": 172.4, "LC-ωPBE-D3(BJ)": 175.4, "ωB97M-V in C-PCM": 192.3}, {"member": "water, helped by NH₃", "note": "Direct.", "ωB97M-V": 149.1, "PBE0-D3(BJ)": 137.4, "r²SCAN-D4": 128.1, "LC-ωPBE-D3(BJ)": 147.0, "ωB97M-V in C-PCM": 151.1}, {"member": "water, helped by ethylenediamine", "note": "Associative. Its record lists a doubt.", "ωB97M-V": 148.6, "PBE0-D3(BJ)": 147.4, "r²SCAN-D4": 145.2, "LC-ωPBE-D3(BJ)": 151.0, "ωB97M-V in C-PCM": 162.7}, {"member": "OH⁻ with N(CH₃)₄⁺", "note": "Direct. Its zero leaves out the coming together of C₄H₁₂N⁺ and OH⁻ from a dilute bath, whose free energy is +6 kJ/mol by ωB97M-V at 1 mol/L, from three waters round each. Its record lists a doubt.", "ωB97M-V": 109.5, "PBE0-D3(BJ)": 111.5, "r²SCAN-D4": 116.7, "LC-ωPBE-D3(BJ)": 114.6, "ωB97M-V in C-PCM": 125.0}, {"member": "NH₂O⁻", "note": "Associative.", "ωB97M-V": 129.3, "PBE0-D3(BJ)": 123.7, "r²SCAN-D4": 114.4, "LC-ωPBE-D3(BJ)": 133.6, "ωB97M-V in C-PCM": 125.3}, {"member": "HO₂⁻, keeping its O–O bond", "note": "Direct.", "ωB97M-V": 145.8, "PBE0-D3(BJ)": 131.3, "r²SCAN-D4": 117.7, "LC-ωPBE-D3(BJ)": 152.2, "ωB97M-V in C-PCM": 137.6}, {"member": "H₂O₂, as an oxidant", "note": "Oxidation in one step. Its record lists a doubt.", "ωB97M-V": 159.6, "PBE0-D3(BJ)": 123.5, "r²SCAN-D4": 85.6, "LC-ωPBE-D3(BJ)": 181.5, "CCSD(T)": 132.1, "ωB97M-V in C-PCM": 172.5}, {"member": "HO₂⁻, as an oxidant", "note": "Oxidation in one step. Its record lists a doubt.", "ωB97M-V": 146.9, "PBE0-D3(BJ)": 121.6, "r²SCAN-D4": 85.7, "LC-ωPBE-D3(BJ)": 173.0, "CCSD(T)": 121.4, "ωB97M-V in C-PCM": 155.1}, {"member": "peracetic acid, as an oxidant", "note": "Oxidation in one step. Its record lists a doubt.", "ωB97M-V": 124.7, "PBE0-D3(BJ)": 96.1, "r²SCAN-D4": 64.0, "LC-ωPBE-D3(BJ)": 143.0, "ωB97M-V in C-PCM": 142.8}, {"member": "H₂O₂ with H₃O⁺, as an oxidant", "note": "Oxidation in one step. Its zero leaves out the coming together of H₂O₂ and H₃O⁺ from a dilute bath, whose free energy is +17 kJ/mol by ωB97M-V at 1 mol/L, from three waters round each.", "ωB97M-V": 130.6, "PBE0-D3(BJ)": 105.9, "r²SCAN-D4": 75.6, "LC-ωPBE-D3(BJ)": 149.9, "ωB97M-V in C-PCM": 141.7}, {"member": "H₂O₂ with HF, as an oxidant", "note": "Oxidation in one step. Its zero leaves out the coming together of HF and H₂O₂ from a dilute bath, whose free energy is +10 kJ/mol by ωB97M-V at 1 mol/L, from three waters round each. Its record lists a doubt.", "ωB97M-V": 145.9, "PBE0-D3(BJ)": 114.7, "r²SCAN-D4": 79.7, "LC-ωPBE-D3(BJ)": 164.0, "ωB97M-V in C-PCM": 163.3}, {"member": "H₂O₂ with F⁻, as an oxidant", "note": "Oxidation in one step. Its zero leaves out the coming together of F⁻ and H₂O₂ from a dilute bath, whose free energy is −6 kJ/mol by ωB97M-V at 1 mol/L, from three waters round each. Its record lists a doubt.", "ωB97M-V": 178.0, "PBE0-D3(BJ)": 143.7, "r²SCAN-D4": 103.6, "LC-ωPBE-D3(BJ)": 204.2, "ωB97M-V in C-PCM": 180.6}, {"member": "H₂O₂ with NH₃, as an oxidant", "note": "Oxidation in one step. Its zero leaves out the coming together of NH₃ and H₂O₂ from a dilute bath, whose free energy is +3 kJ/mol by ωB97M-V at 1 mol/L, from three waters round each. Its record lists a doubt.", "ωB97M-V": 154.7, "PBE0-D3(BJ)": 125.7, "r²SCAN-D4": 91.6, "LC-ωPBE-D3(BJ)": 174.7, "ωB97M-V in C-PCM": 177.1}, {"member": "H₂O₂ with HCl, as an oxidant", "note": "Oxidation in one step. Its zero leaves out the coming together of Cl⁻, H₃O⁺ and H₂O₂ from a dilute bath, whose free energy is +42 kJ/mol by ωB97M-V at 1 mol/L, from three waters round each. Its record lists a doubt.", "ωB97M-V": 126.4, "PBE0-D3(BJ)": 104.0, "r²SCAN-D4": 74.1, "LC-ωPBE-D3(BJ)": 145.3, "ωB97M-V in C-PCM": 133.8}, {"member": "peracetic acid with HF, as an oxidant", "note": "Oxidation in one step. Its zero leaves out the coming together of C₂H₄O₃ and HF from a dilute bath, whose free energy is +7 kJ/mol by ωB97M-V at 1 mol/L, from three waters round each. Its record lists a doubt.", "ωB97M-V": 123.4, "PBE0-D3(BJ)": 91.7, "r²SCAN-D4": 62.9, "LC-ωPBE-D3(BJ)": 139.0, "ωB97M-V in C-PCM": 145.6}, {"member": "H₂SO₅, as an oxidant", "note": "Oxidation in one step. Its zero leaves out the coming together of HSO₅⁻ and H₃O⁺ from a dilute bath, whose free energy is +20 kJ/mol by ωB97M-V at 1 mol/L, from three waters round each. Its record lists a doubt.", "ωB97M-V": 123.0, "PBE0-D3(BJ)": 90.5, "r²SCAN-D4": 62.1, "LC-ωPBE-D3(BJ)": 135.6, "ωB97M-V in C-PCM": 150.0}, {"member": "HOCl, as an oxidant", "note": "Oxidation in one step. Its record lists a doubt.", "ωB97M-V": 125.8, "PBE0-D3(BJ)": 93.3, "r²SCAN-D4": 66.2, "LC-ωPBE-D3(BJ)": 146.9, "ωB97M-V in C-PCM": 139.3}, {"member": "ClO⁻, as an oxidant", "note": "Oxidation in one step. Its record lists a doubt.", "ωB97M-V": 128.7, "PBE0-D3(BJ)": 101.3, "r²SCAN-D4": 75.6, "LC-ωPBE-D3(BJ)": 152.3, "ωB97M-V in C-PCM": 136.4}, {"member": "Cl₂, as an oxidant", "note": "Oxidation in one step. Its record lists a doubt.", "ωB97M-V": 23.7, "PBE0-D3(BJ)": 24.2, "r²SCAN-D4": 33.0, "LC-ωPBE-D3(BJ)": 18.4, "ωB97M-V in C-PCM": 44.1}, {"member": "Br₂, as an oxidant", "note": "Oxidation in one step. Its record lists a doubt.", "ωB97M-V": 30.9, "PBE0-D3(BJ)": 31.6, "r²SCAN-D4": 39.5, "LC-ωPBE-D3(BJ)": 25.9, "ωB97M-V in C-PCM": 41.9}], "agreement": {"margin": 4.0, "all methods": {"on_each_member's_sign": {"agree": 38, "disagree": 0}, "on_each_pair's_order": {"agree": 375, "disagree": 209, "too_close_to_tell": 119}}, "PBE0-D3(BJ) against ωB97M-V": {"on_each_member's_sign": {"agree": 38, "disagree": 0}, "on_each_pair's_order": {"agree": 524, "disagree": 69, "too_close_to_tell": 110}, "mean_difference": -12.1, "mean_absolute_difference_as_percent_of_the_mean_size": 9.2, "mean_absolute_difference_in_changes_between_members_as_percent_of_their_mean_size": 45.2}, "r²SCAN-D4 against ωB97M-V": {"on_each_member's_sign": {"agree": 38, "disagree": 0}, "on_each_pair's_order": {"agree": 490, "disagree": 111, "too_close_to_tell": 102}, "mean_difference": -26.9, "mean_absolute_difference_as_percent_of_the_mean_size": 20.7, "mean_absolute_difference_in_changes_between_members_as_percent_of_their_mean_size": 88.8}, "LC-ωPBE-D3(BJ) against ωB97M-V": {"on_each_member's_sign": {"agree": 38, "disagree": 0}, "on_each_pair's_order": {"agree": 545, "disagree": 31, "too_close_to_tell": 127}, "mean_difference": 8.24, "mean_absolute_difference_as_percent_of_the_mean_size": 6.5, "mean_absolute_difference_in_changes_between_members_as_percent_of_their_mean_size": 31.0}, "ωB97M-V in C-PCM against ωB97M-V": {"on_each_member's_sign": {"agree": 38, "disagree": 0}, "on_each_pair's_order": {"agree": 549, "disagree": 26, "too_close_to_tell": 128}, "mean_difference": 10.6, "mean_absolute_difference_as_percent_of_the_mean_size": 8.6, "mean_absolute_difference_in_changes_between_members_as_percent_of_their_mean_size": 28.1}, "CCSD(T) against ωB97M-V": {"on_each_member's_sign": {"agree": 7, "disagree": 0}, "on_each_pair's_order": {"agree": 14, "disagree": 3, "too_close_to_tell": 4}, "mean_difference": 6.76, "mean_absolute_difference_as_percent_of_the_mean_size": 14.2, "mean_absolute_difference_in_changes_between_members_as_percent_of_their_mean_size": 91.2}}}, {"quantity": "the path's highest free energy above the separate reactants at 25 °C, in kJ/mol", "methods_and_checks": ["Each cluster is a free molecule, whose name gives the bond that breaks after a dash, or as atoms 1 and 2 of its SMILES, and one step's rate isn't a film's etch rate. The functionals' values are def2-TZVPD single points by PySCF 2.15.1, in SMD water unless another continuum is named, on B3LYP-D4's structures, which a learned potential proposed, and with B3LYP-D4's vibrations. Any CCSD(T) is Psi4 1.11's DLPNO, with MP2's correction to the basis limit and ωB97M-V's solvation. The separate reactants are the cluster alone, and the etchant with its waters, each at 1 mol/L but for water, which is pure. Every method's barrier is along the path whose top is the lowest found by ωB97M-V, though it may start from a minimum beside that path, and every method's highest free energy is on that same path, which needn't be the lowest by the other methods. These calculations missed their check against measurements. ωB97M-V's barriers are 13 kJ/mol (17%) off on average for molecules in water, and order 49 of 53 clearly different pairs rightly, but its differences are about as far off as the measured ones are large. Against films' etch rates it's 27 kJ/mol (30%) off for Si, Ge and their compounds, and 44 (54%) too low for metals' oxides. It orders only 24 of 35 clear pairs of films rightly, and wrongly makes nitride faster than silica in dilute HF, and Ge slower than Si in H₂O₂.", {"for": ["OH⁻", "H₃O⁺ (hydrolysis)", "water, helped by HF", "water, helped by F⁻", "water, helped by H₃PO₄", "water, helped by NH₃", "water, helped by ethylenediamine", "OH⁻ with N(CH₃)₄⁺"], "about": "Water's own path also runs in such a bath, so a barrier above water's doesn't mean that this etchant slows the step."}, {"for": ["two HF", "HF with H₃O⁺", "F⁻ with NH₄⁺", "HF₂⁻ with NH₄⁺", "HF with HCl", "HF with acetic acid", "HCl", "OH⁻ with N(CH₃)₄⁺", "H₂O₂ with H₃O⁺, as an oxidant", "H₂O₂ with HF, as an oxidant", "H₂O₂ with F⁻, as an oxidant", "H₂O₂ with NH₃, as an oxidant", "H₂O₂ with HCl, as an oxidant", "peracetic acid with HF, as an oxidant", "H₂SO₅, as an oxidant"], "about": "The etchant's parts start together, and the cost of bringing them together from a dilute bath is left out."}, {"for": ["H₂O₂, as an oxidant", "HO₂⁻, as an oxidant", "peracetic acid, as an oxidant", "H₂O₂ with H₃O⁺, as an oxidant", "H₂O₂ with HF, as an oxidant", "H₂O₂ with F⁻, as an oxidant", "H₂O₂ with NH₃, as an oxidant", "H₂O₂ with HCl, as an oxidant", "peracetic acid with HF, as an oxidant", "H₂SO₅, as an oxidant"], "about": "In our oxidations by peroxides, ωB97M-V is on average 14 kJ/mol (about 12% of the barrier) above CCSD(T) at 100 highest saddles whose O–O is over 1.7 Å, by up to 49, but on average level with it at 292 shorter ones. So a barrier with a long O–O is probably too high, and its choice between two mechanisms with unlike O–O lengths is unreliable."}, {"for": ["H₂O₂, as an oxidant", "HO₂⁻, as an oxidant", "peracetic acid, as an oxidant", "H₂O₂ with H₃O⁺, as an oxidant", "H₂O₂ with HF, as an oxidant", "H₂O₂ with F⁻, as an oxidant", "H₂O₂ with NH₃, as an oxidant", "H₂O₂ with HCl, as an oxidant", "peracetic acid with HF, as an oxidant", "H₂SO₅, as an oxidant", "HOCl, as an oxidant", "ClO⁻, as an oxidant", "Cl₂, as an oxidant", "Br₂, as an oxidant"], "about": "The products' complex is the lowest oxidised form that was found, which may lie further steps beyond the last saddle."}, {"for": ["HOCl, as an oxidant", "ClO⁻, as an oxidant"], "about": "The search sought only the transfer of the oxidant's O, and not of its Cl, which may be much faster."}], "members": [{"member": "water", "ωB97M-V": 189.2, "PBE0-D3(BJ)": 177.6, "r²SCAN-D4": 167.4, "LC-ωPBE-D3(BJ)": 189.4, "CCSD(T)": 211.9, "ωB97M-V in C-PCM": 199.9}, {"member": "OH⁻", "ωB97M-V": 121.4, "PBE0-D3(BJ)": 125.1, "r²SCAN-D4": 124.5, "LC-ωPBE-D3(BJ)": 126.7, "CCSD(T)": 135.6, "ωB97M-V in C-PCM": 134.0}, {"member": "H₃O⁺ (hydrolysis)", "ωB97M-V": 140.5, "PBE0-D3(BJ)": 136.7, "r²SCAN-D4": 129.7, "LC-ωPBE-D3(BJ)": 145.7, "ωB97M-V in C-PCM": 148.2}, {"member": "HF", "ωB97M-V": 145.4, "PBE0-D3(BJ)": 141.1, "r²SCAN-D4": 128.6, "LC-ωPBE-D3(BJ)": 147.9, "CCSD(T)": 168.3, "ωB97M-V in C-PCM": 154.7}, {"member": "F⁻", "ωB97M-V": 175.8, "PBE0-D3(BJ)": 166.8, "r²SCAN-D4": 156.0, "LC-ωPBE-D3(BJ)": 180.6, "CCSD(T)": 192.9, "ωB97M-V in C-PCM": 174.4}, {"member": "HF₂⁻", "ωB97M-V": 143.2, "PBE0-D3(BJ)": 141.5, "r²SCAN-D4": 127.6, "LC-ωPBE-D3(BJ)": 150.6, "CCSD(T)": 166.6, "ωB97M-V in C-PCM": 144.4}, {"member": "two HF", "ωB97M-V": 139.1, "PBE0-D3(BJ)": 137.7, "r²SCAN-D4": 125.3, "LC-ωPBE-D3(BJ)": 143.2, "ωB97M-V in C-PCM": 153.7}, {"member": "H₂F₃⁻", "ωB97M-V": 134.6, "PBE0-D3(BJ)": 135.9, "r²SCAN-D4": 122.4, "LC-ωPBE-D3(BJ)": 141.5, "ωB97M-V in C-PCM": 142.8}, {"member": "HF with H₃O⁺", "ωB97M-V": 131.8, "PBE0-D3(BJ)": 130.1, "r²SCAN-D4": 121.1, "LC-ωPBE-D3(BJ)": 135.3, "ωB97M-V in C-PCM": 148.6}, {"member": "F⁻ with NH₄⁺", "ωB97M-V": 161.1, "PBE0-D3(BJ)": 151.0, "r²SCAN-D4": 146.1, "LC-ωPBE-D3(BJ)": 165.2, "ωB97M-V in C-PCM": 169.0}, {"member": "HF₂⁻ with NH₄⁺", "ωB97M-V": 131.5, "PBE0-D3(BJ)": 130.8, "r²SCAN-D4": 120.2, "LC-ωPBE-D3(BJ)": 134.2, "ωB97M-V in C-PCM": 146.0}, {"member": "HF with HCl", "ωB97M-V": 120.6, "PBE0-D3(BJ)": 118.0, "r²SCAN-D4": 108.5, "LC-ωPBE-D3(BJ)": 126.5, "ωB97M-V in C-PCM": 131.1}, {"member": "HF with acetic acid", "ωB97M-V": 134.9, "PBE0-D3(BJ)": 130.2, "r²SCAN-D4": 118.6, "LC-ωPBE-D3(BJ)": 136.1, "ωB97M-V in C-PCM": 146.0}, {"member": "water, helped by HF", "ωB97M-V": 152.4, "PBE0-D3(BJ)": 151.9, "r²SCAN-D4": 142.3, "LC-ωPBE-D3(BJ)": 155.6, "ωB97M-V in C-PCM": 166.9}, {"member": "water, helped by F⁻", "ωB97M-V": 178.2, "PBE0-D3(BJ)": 167.6, "r²SCAN-D4": 160.0, "LC-ωPBE-D3(BJ)": 181.4, "ωB97M-V in C-PCM": 169.5}, {"member": "H₃PO₄", "ωB97M-V": 150.6, "PBE0-D3(BJ)": 144.2, "r²SCAN-D4": 137.1, "LC-ωPBE-D3(BJ)": 150.5, "ωB97M-V in C-PCM": 161.2}, {"member": "water, helped by H₃PO₄", "ωB97M-V": 157.6, "PBE0-D3(BJ)": 151.3, "r²SCAN-D4": 143.2, "LC-ωPBE-D3(BJ)": 157.9, "ωB97M-V in C-PCM": 174.5}, {"member": "HCl", "ωB97M-V": 115.9, "PBE0-D3(BJ)": 112.7, "r²SCAN-D4": 108.2, "LC-ωPBE-D3(BJ)": 119.8, "ωB97M-V in C-PCM": 121.3}, {"member": "NH₃", "ωB97M-V": 174.2, "PBE0-D3(BJ)": 173.1, "r²SCAN-D4": 172.4, "LC-ωPBE-D3(BJ)": 175.4, "ωB97M-V in C-PCM": 192.3}, {"member": "water, helped by NH₃", "ωB97M-V": 149.1, "PBE0-D3(BJ)": 137.4, "r²SCAN-D4": 128.1, "LC-ωPBE-D3(BJ)": 147.0, "ωB97M-V in C-PCM": 151.1}, {"member": "water, helped by ethylenediamine", "ωB97M-V": 148.6, "PBE0-D3(BJ)": 147.4, "r²SCAN-D4": 145.2, "LC-ωPBE-D3(BJ)": 151.0, "ωB97M-V in C-PCM": 162.7}, {"member": "OH⁻ with N(CH₃)₄⁺", "ωB97M-V": 109.5, "PBE0-D3(BJ)": 111.5, "r²SCAN-D4": 116.7, "LC-ωPBE-D3(BJ)": 114.6, "ωB97M-V in C-PCM": 125.0}, {"member": "NH₂O⁻", "ωB97M-V": 129.3, "PBE0-D3(BJ)": 123.7, "r²SCAN-D4": 114.4, "LC-ωPBE-D3(BJ)": 133.6, "ωB97M-V in C-PCM": 125.3}, {"member": "HO₂⁻, keeping its O–O bond", "ωB97M-V": 145.8, "PBE0-D3(BJ)": 131.3, "r²SCAN-D4": 117.7, "LC-ωPBE-D3(BJ)": 152.2, "ωB97M-V in C-PCM": 137.6}, {"member": "H₂O₂, as an oxidant", "ωB97M-V": 159.6, "PBE0-D3(BJ)": 123.5, "r²SCAN-D4": 85.6, "LC-ωPBE-D3(BJ)": 181.5, "CCSD(T)": 132.1, "ωB97M-V in C-PCM": 172.5}, {"member": "HO₂⁻, as an oxidant", "ωB97M-V": 146.9, "PBE0-D3(BJ)": 121.6, "r²SCAN-D4": 85.7, "LC-ωPBE-D3(BJ)": 173.0, "CCSD(T)": 121.4, "ωB97M-V in C-PCM": 155.1}, {"member": "peracetic acid, as an oxidant", "ωB97M-V": 124.7, "PBE0-D3(BJ)": 96.1, "r²SCAN-D4": 64.0, "LC-ωPBE-D3(BJ)": 143.0, "ωB97M-V in C-PCM": 142.8}, {"member": "H₂O₂ with H₃O⁺, as an oxidant", "ωB97M-V": 130.6, "PBE0-D3(BJ)": 105.9, "r²SCAN-D4": 75.6, "LC-ωPBE-D3(BJ)": 149.9, "ωB97M-V in C-PCM": 141.7}, {"member": "H₂O₂ with HF, as an oxidant", "ωB97M-V": 145.9, "PBE0-D3(BJ)": 114.7, "r²SCAN-D4": 79.7, "LC-ωPBE-D3(BJ)": 164.0, "ωB97M-V in C-PCM": 163.3}, {"member": "H₂O₂ with F⁻, as an oxidant", "ωB97M-V": 178.0, "PBE0-D3(BJ)": 143.7, "r²SCAN-D4": 103.6, "LC-ωPBE-D3(BJ)": 204.2, "ωB97M-V in C-PCM": 180.6}, {"member": "H₂O₂ with NH₃, as an oxidant", "ωB97M-V": 154.7, "PBE0-D3(BJ)": 125.7, "r²SCAN-D4": 91.6, "LC-ωPBE-D3(BJ)": 174.7, "ωB97M-V in C-PCM": 177.1}, {"member": "H₂O₂ with HCl, as an oxidant", "ωB97M-V": 126.4, "PBE0-D3(BJ)": 104.0, "r²SCAN-D4": 74.1, "LC-ωPBE-D3(BJ)": 145.3, "ωB97M-V in C-PCM": 133.8}, {"member": "peracetic acid with HF, as an oxidant", "ωB97M-V": 123.4, "PBE0-D3(BJ)": 91.7, "r²SCAN-D4": 62.9, "LC-ωPBE-D3(BJ)": 139.0, "ωB97M-V in C-PCM": 145.6}, {"member": "H₂SO₅, as an oxidant", "ωB97M-V": 123.0, "PBE0-D3(BJ)": 90.5, "r²SCAN-D4": 62.1, "LC-ωPBE-D3(BJ)": 135.6, "ωB97M-V in C-PCM": 150.0}, {"member": "HOCl, as an oxidant", "ωB97M-V": 125.8, "PBE0-D3(BJ)": 93.3, "r²SCAN-D4": 66.2, "LC-ωPBE-D3(BJ)": 146.9, "ωB97M-V in C-PCM": 139.3}, {"member": "ClO⁻, as an oxidant", "ωB97M-V": 128.7, "PBE0-D3(BJ)": 101.3, "r²SCAN-D4": 75.6, "LC-ωPBE-D3(BJ)": 152.3, "ωB97M-V in C-PCM": 136.4}, {"member": "Cl₂, as an oxidant", "ωB97M-V": 23.7, "PBE0-D3(BJ)": 24.2, "r²SCAN-D4": 33.0, "LC-ωPBE-D3(BJ)": 18.4, "ωB97M-V in C-PCM": 44.1}, {"member": "Br₂, as an oxidant", "ωB97M-V": 30.9, "PBE0-D3(BJ)": 31.6, "r²SCAN-D4": 39.5, "LC-ωPBE-D3(BJ)": 25.9, "ωB97M-V in C-PCM": 41.9}], "agreement": {"margin": 4.0, "all methods": {"on_each_member's_sign": {"agree": 38, "disagree": 0}, "on_each_pair's_order": {"agree": 375, "disagree": 209, "too_close_to_tell": 119}}, "PBE0-D3(BJ) against ωB97M-V": {"on_each_member's_sign": {"agree": 38, "disagree": 0}, "on_each_pair's_order": {"agree": 524, "disagree": 69, "too_close_to_tell": 110}, "mean_difference": -12.1, "mean_absolute_difference_as_percent_of_the_mean_size": 9.2, "mean_absolute_difference_in_changes_between_members_as_percent_of_their_mean_size": 45.2}, "r²SCAN-D4 against ωB97M-V": {"on_each_member's_sign": {"agree": 38, "disagree": 0}, "on_each_pair's_order": {"agree": 490, "disagree": 111, "too_close_to_tell": 102}, "mean_difference": -26.9, "mean_absolute_difference_as_percent_of_the_mean_size": 20.7, "mean_absolute_difference_in_changes_between_members_as_percent_of_their_mean_size": 88.8}, "LC-ωPBE-D3(BJ) against ωB97M-V": {"on_each_member's_sign": {"agree": 38, "disagree": 0}, "on_each_pair's_order": {"agree": 545, "disagree": 31, "too_close_to_tell": 127}, "mean_difference": 8.24, "mean_absolute_difference_as_percent_of_the_mean_size": 6.5, "mean_absolute_difference_in_changes_between_members_as_percent_of_their_mean_size": 31.0}, "ωB97M-V in C-PCM against ωB97M-V": {"on_each_member's_sign": {"agree": 38, "disagree": 0}, "on_each_pair's_order": {"agree": 549, "disagree": 26, "too_close_to_tell": 128}, "mean_difference": 10.6, "mean_absolute_difference_as_percent_of_the_mean_size": 8.6, "mean_absolute_difference_in_changes_between_members_as_percent_of_their_mean_size": 28.1}, "CCSD(T) against ωB97M-V": {"on_each_member's_sign": {"agree": 7, "disagree": 0}, "on_each_pair's_order": {"agree": 14, "disagree": 3, "too_close_to_tell": 4}, "mean_difference": 6.76, "mean_absolute_difference_as_percent_of_the_mean_size": 14.2, "mean_absolute_difference_in_changes_between_members_as_percent_of_their_mean_size": 91.2}}}, {"quantity": "the free energy of the whole reaction with the neutral reagent, between separate molecules with no explicit water at 25 °C, in kJ/mol", "methods_and_checks": ["Each cluster is a free molecule, whose name gives the bond that breaks after a dash, or as atoms 1 and 2 of its SMILES, and one step's rate isn't a film's etch rate. The functionals' values are def2-TZVPD single points by PySCF 2.15.1, in SMD water unless another continuum is named, on B3LYP-D4's structures, which a learned potential proposed, and with B3LYP-D4's vibrations. Any CCSD(T) is Psi4 1.11's DLPNO, with MP2's correction to the basis limit and ωB97M-V's solvation. The separate reactants are the cluster alone, and the etchant with its waters, each at 1 mol/L but for water, which is pure.", "Against eight measured equilibria, ωB97M-V's net reactions are 28 kJ/mol (109%) too favourable for the four in which HF replaces a borate's OH, and 6 (47%) off on average for the rest.", {"for": ["HF"], "about": "Against the NBS tables (Wagman et al., J. Phys. Chem. Ref. Data 11, Suppl. 2, 1982), ωB97M-V in SMD hydrates a lone HF 14 kJ/mol (43%) too weakly, and a water 4 kJ/mol (16%) too strongly, which by itself makes the side with HF too high."}], "members": [{"member": "water", "ωB97M-V": 6.4, "PBE0-D3(BJ)": 11.6, "r²SCAN-D4": 1.1, "LC-ωPBE-D3(BJ)": 10.6, "CCSD(T)": 9.6, "ωB97M-V in C-PCM": 5.1}, {"member": "HF", "ωB97M-V": -27.2, "PBE0-D3(BJ)": -18.7, "r²SCAN-D4": -31.8, "LC-ωPBE-D3(BJ)": -21.8, "CCSD(T)": -19.0, "ωB97M-V in C-PCM": -24.4}, {"member": "H₃PO₄", "ωB97M-V": -8.5, "PBE0-D3(BJ)": -2.0, "r²SCAN-D4": -7.6, "LC-ωPBE-D3(BJ)": -7.2, "CCSD(T)": -4.7, "ωB97M-V in C-PCM": 1.6}, {"member": "HCl", "ωB97M-V": -51.0, "PBE0-D3(BJ)": -49.4, "r²SCAN-D4": -53.6, "LC-ωPBE-D3(BJ)": -44.9, "CCSD(T)": -48.8, "ωB97M-V in C-PCM": -46.5}, {"member": "NH₃", "ωB97M-V": 34.4, "PBE0-D3(BJ)": 36.5, "r²SCAN-D4": 30.6, "LC-ωPBE-D3(BJ)": 36.0, "CCSD(T)": 34.3, "ωB97M-V in C-PCM": 32.9}, {"member": "H₂O₂, as an oxidant", "ωB97M-V": -351.1, "PBE0-D3(BJ)": -346.7, "r²SCAN-D4": -348.1, "LC-ωPBE-D3(BJ)": -351.4, "CCSD(T)": -360.8, "ωB97M-V in C-PCM": -342.4}, {"member": "peracetic acid, as an oxidant", "ωB97M-V": -354.5, "PBE0-D3(BJ)": -347.7, "r²SCAN-D4": -341.9, "LC-ωPBE-D3(BJ)": -355.8, "CCSD(T)": -361.4, "ωB97M-V in C-PCM": -343.9}, {"member": "H₂SO₅, as an oxidant", "ωB97M-V": -373.3, "PBE0-D3(BJ)": -368.8, "r²SCAN-D4": -362.7, "LC-ωPBE-D3(BJ)": -377.1, "CCSD(T)": -380.6, "ωB97M-V in C-PCM": -363.7}, {"member": "HOCl, as an oxidant", "ωB97M-V": -266.3, "PBE0-D3(BJ)": -263.2, "r²SCAN-D4": -266.4, "LC-ωPBE-D3(BJ)": -270.6, "CCSD(T)": -270.2, "ωB97M-V in C-PCM": -260.5}, {"member": "Cl₂, as an oxidant", "ωB97M-V": -261.6, "PBE0-D3(BJ)": -260.4, "r²SCAN-D4": -262.0, "LC-ωPBE-D3(BJ)": -266.7, "CCSD(T)": -261.7, "ωB97M-V in C-PCM": -255.6}, {"member": "Br₂, as an oxidant", "ωB97M-V": -190.9, "PBE0-D3(BJ)": -189.5, "r²SCAN-D4": -189.7, "LC-ωPBE-D3(BJ)": -195.6, "CCSD(T)": -187.7, "ωB97M-V in C-PCM": -185.1}], "agreement": {"margin": 4.0, "all methods": {"on_each_member's_sign": {"agree": 9, "disagree": 0, "too_close_to_tell": 2}, "on_each_pair's_order": {"agree": 52, "disagree": 1, "too_close_to_tell": 2}}, "PBE0-D3(BJ) against ωB97M-V": {"on_each_member's_sign": {"agree": 10, "disagree": 0, "too_close_to_tell": 1}, "on_each_pair's_order": {"agree": 53, "disagree": 0, "too_close_to_tell": 2}, "mean_difference": 4.12, "mean_absolute_difference_as_percent_of_the_mean_size": 2.4, "mean_absolute_difference_in_changes_between_members_as_percent_of_their_mean_size": 1.5}, "r²SCAN-D4 against ωB97M-V": {"on_each_member's_sign": {"agree": 10, "disagree": 0, "too_close_to_tell": 1}, "on_each_pair's_order": {"agree": 54, "disagree": 0, "too_close_to_tell": 1}, "mean_difference": 1.05, "mean_absolute_difference_as_percent_of_the_mean_size": 2.3, "mean_absolute_difference_in_changes_between_members_as_percent_of_their_mean_size": 3.5}, "LC-ωPBE-D3(BJ) against ωB97M-V": {"on_each_member's_sign": {"agree": 11, "disagree": 0}, "on_each_pair's_order": {"agree": 53, "disagree": 0, "too_close_to_tell": 2}, "mean_difference": -0.0818, "mean_absolute_difference_as_percent_of_the_mean_size": 2.0, "mean_absolute_difference_in_changes_between_members_as_percent_of_their_mean_size": 2.6}, "CCSD(T) against ωB97M-V": {"on_each_member's_sign": {"agree": 11, "disagree": 0}, "on_each_pair's_order": {"agree": 54, "disagree": 0, "too_close_to_tell": 1}, "mean_difference": -0.673, "mean_absolute_difference_as_percent_of_the_mean_size": 2.5, "mean_absolute_difference_in_changes_between_members_as_percent_of_their_mean_size": 3.5}, "ωB97M-V in C-PCM against ωB97M-V": {"on_each_member's_sign": {"agree": 10, "disagree": 0, "too_close_to_tell": 1}, "on_each_pair's_order": {"agree": 53, "disagree": 0, "too_close_to_tell": 2}, "mean_difference": 5.55, "mean_absolute_difference_as_percent_of_the_mean_size": 3.5, "mean_absolute_difference_in_changes_between_members_as_percent_of_their_mean_size": 2.6}}}]}